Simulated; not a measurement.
{"formula": "TiFeGe", "space_group": "P-62m", "property": "electric field gradients and quadrupole couplings", "method": {"name": "r²SCAN", "program": "dft", "known_error": "In our tests on 74 crystals, none a known magnet or with a U, 83 quadrupole couplings lay typically 10% from the measured ones, but small ones can be far off, and in four salts with nearly degenerate d orbitals Fe's Mössbauer splittings were mostly 1.6 to 3 times too large."}, "notes": ["The gradients are for atoms at rest. Vzz is the tensor's principal value of largest size. A coupling is the size of eQVzz/h, for the isotope's tabulated quadrupole moment Q (Stone, IAEA, INDC(NDS)-0833, 2021). A site's number counts its element's sites in the structure's order.", "The remaining notes are on the crystal's structure and ground state.", "r²SCAN puts the magnetic metals Cr, Fe and Co too low in energy beside many of their compounds, so one that has been made can seem unstable, most of all where that element is among its competing phases.", "A non-collinear magnetic order, of which none was calculated, may be lower.", "r²SCAN can give a metal moments that are too large, or that the real one lacks, and can choose the wrong order."], "caution": "Some of these results are doubtful; see the notes after them.", "structure": {"cell": {"a": 6.541, "c": 3.421}, "sites": [["Ti", "3f", 0.4077, 0, 0], ["Fe", "3g", 0.7438, 0, 0.5], ["Ge", "1a", 0, 0, 0], ["Ge", "2d", "1/3", "2/3", 0.5]], "relaxed_in": "r²SCAN", "starting_structure": "a calculated one from the Alexandria database"}, "values": {"sites": {"Ti": {"Vzz_1e21_V_per_m2": -0.97, "asymmetry": 0.67, "isotope": "49Ti", "quadrupole_coupling_size_MHz": 5.78, "highest_NQR_line_MHz": 1.18}, "Fe": {"Vzz_1e21_V_per_m2": -1.79, "asymmetry": 0.77}, "Ge1": {"Vzz_1e21_V_per_m2": -0.91, "asymmetry": 0.73, "isotope": "73Ge", "quadrupole_coupling_size_MHz": 4.34, "highest_NQR_line_MHz": 0.69}, "Ge2": {"Vzz_1e21_V_per_m2": 2.9, "asymmetry": 0.13, "isotope": "73Ge", "quadrupole_coupling_size_MHz": 13.8, "highest_NQR_line_MHz": 2.29}}}, "ground_state": {"method": "r²SCAN", "program": "dft", "energy_above_hull_meV_per_atom": 17, "magnetic_order": "antiferromagnetic"}, "notes_on_the_results": {"notes": ["At Fe, Ge1 and Ge2, a coarser mesh of k-points may change the gradient by up to a quarter, or by 0.04 × 10²¹ V/m² where it is small.", "The gradients are those of the magnetic state, whose order, uneven filling of the orbitals or slight distortion can give a site a gradient or an asymmetry that the structure's symmetry forbids. Where it makes a site's atoms differ, the largest is given. Vzz runs from ±0.59 to 0.97 at Ti and from −1.79 to +1.51 at Fe. An NQR line leaves out the hyperfine field of that order, which would split it.", "The remaining notes are on the crystal's structure and ground state.", "The crystal lies 17 meV per atom above another structure of this formula, one from our own calculations in space group Pnma.", "In its magnetic order, a distortion strains the crystal by up to 0.5% and shifts atoms by up to 0.01 Å, which is averaged out in the structure that is given."]}, "run_times": {"this_property": ["r²SCAN single point with electric field gradients, 2 runs (18 atoms, spin-polarised): 83 s (728 k-points) and 1.9 min (360 k-points) on 16 vCPUs."]}}